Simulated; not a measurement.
{"step": "O3* → O2* + O*", "covered_by": "(EtCp)*, 2 in the cell, or 1.2 a nm²", "abbreviations": {"EtCp": "ethylcyclopentadienyl, C7H9"}, "face": "Ir(111)", "about": "Part of a network of reactions for the thermal atomic layer deposition of Ir on itself. The slab was cut from the crystal at rev-vdW-DF2's lattice (a = 3.859 Å), and is 11.1 Å thick, with its lowest 67% of atoms held. In rev-vdW-DF2's tests of this slab with Cl, CO and an adatom, a finer k-mesh than the energies' moved an energy of adsorption by up to 0.02 eV (1.0%), a wider cell (where the site was the same) by 0.05 eV (2.3%), and more held layers by 0.06 eV (2.9%), where the percentages are of those energies' mean size.", "method": "Plane-wave PAW DFT in our DFT code. rev-vdW-DF2 made the structures and vibrations, from starts that learned potentials proposed, and r²SCAN+rVV10, optB88-vdW and RPBE are single points on those structures. optB88-vdW is close kin to rev-vdW-DF2, so their agreement shows little. RPBE has no dispersion, so it binds large fragments too weakly, to the slab and to each other. A star marks what is adsorbed. Energies are electronic, with no zero-point energy unless they say so. PET-MAD ran with D3 dispersion. The slab is Ir150, with its lowest 100 atoms held, in a cell of 1.61 nm² by 27.5 Å, with a dipole correction. Its k-mesh is 2×2 shifted for structures and 3×3 shifted for energies, which are extrapolated from a Gaussian smearing of 0.2 eV. Each energy had a search for lower electronic states. rev-vdW-DF2's also tested for a magnet, and the other methods have spin only where it found one. In a bond or a structure the slab's atoms are marked (s) and the layer's (l), and z is from the slab's highest atom under the layer alone. Atoms count as bonded within 1.22 times the sum of their covalent radii plus 0.1 Å, and hollows of different stacking aren't told apart. Wavenumbers are with the slab held still, so by the reduced mass the stretch of a bond to one of its atoms is too low, by up to about half where that atom is much the lighter. The layer is held still too, so the stretch of a heavy atom's bond to one of its light atoms can be several times too low. The layer's copies are spectators, and whatever the equation names is added to them. Every structure has that same count, which stay whole on the slab but are arranged anew, and its energy is taken against the layer alone, as its own search arranged it, which needn't be the lowest way. What is added can squeeze the spectators into the rest of a small cell, which can cost more than on a wide face at this coverage. Only a metal atom that is added, bare or in a complex, may bond to spectators, and not if one of its ligands is their like. Any other bond to one counts as another species, and so as another step. Whether such a layer would form, or last at a process's temperature, isn't tested here. Each reactant and product is at its lowest found, in a cell of its own with the whole layer. But O3* was sought by landing the free molecule, so a lower form may lie behind a barrier. A path may pass through such a form, and the values still count from the given one.", "the_layer_alone_in_rev-vdW-DF2": {"copies_by_their_bonds": {"C to 1 Ir (×5)": 2}}, "search": "The learned potential PET-MAD began 18 scans and 40 guesses with the bonds half made, tried tops in 64 further arrangements of the spectators, and refined the lowest. DFT tried 3 of its lowest paths, and a lower one may exist. Moves between sites, of the spectators too, are taken to be faster than the step.", "known_errors": ["Against 15 barriers of small molecules on Ru, Rh, Ir and NiAl, derived from measurements (three are those of functionals that match molecular beams, one of them RPBE), the mean absolute error was 0.41 eV (46% of the mean size) in rev-vdW-DF2, 0.50 (55%) in r²SCAN+rVV10, 0.35 (39%) in optB88-vdW and 0.16 (18%) in RPBE. On average rev-vdW-DF2 put the 7 from the gas 0.56 eV (77%) too low, the 5 splittings on the surface 0.29 eV (31%) too low and the 3 recombinations 0.28 eV (22%) too high. In rev-vdW-DF2, 29 differences between them of over 0.2 eV (0.87 on average) were 58% off, and 86% had the right sign. So rev-vdW-DF2 missed our pass mark (0.2 eV and 25%, with differences under 50% off and 85% right in sign). RPBE met it. Trends between faces are barely tested. No measured case had a halogen, a precursor or a large ligand, or was on Mo or a silicide.", "That check is of clean faces. Among spectators only two values were checked, water's binding among O on Ru and CO's barrier to burning among O on Rh (with 0.44 of a layer, against the measured 0.5), and the mean absolute error was 0.18 eV (20% of the mean size) in rev-vdW-DF2, 0.33 (37%) in r²SCAN+rVV10, 0.18 (21%) in optB88-vdW and 0.27 (30%) in RPBE. These are too few for a pass.", "A lower arrangement may exist. A fragment that is no step's reactant has seldom had such a start.", "Of 161 random states and tops on covered faces, a search twice as long from another seed found one lower by over 0.1 eV for 29 (18%), by 1.12 eV at most, and only a higher one for 25. It found one for 1 of the 2 that had none.", "In 14 random cases with no spin in the narrower cells, VASP's r²SCAN+rVV10 gave the saddles' heights over their two ends within 0.008 eV of this program's on average (1.0% of their mean size), and 0.04 eV at worst."], "outcome": "On the lowest proposed path DFT found no saddle, and its start relaxed straight to the products. The top is no stationary point: DFT relaxed it with its reacting coordinates held where PET-MAD's path was highest, and with springs on any other bond within the adsorbate that was about to part.", "top_above_the_reactants_eV": {"covered": {"rev-vdW-DF2": 0.05, "r²SCAN+rVV10": 0.07, "optB88-vdW": 0.06, "RPBE": 0.07, "range": "0.02 eV, of values near zero (0.02 eV without RPBE)"}}, "top_above_the_free_molecule_eV": {"covered": {"rev-vdW-DF2": -2.91, "r²SCAN+rVV10": -3.33, "optB88-vdW": -3.02, "RPBE": -1.85, "range": "1.48 eV, 53% of their mean size (0.42 eV without RPBE)", "signs": "agree"}}, "top_above_the_products_eV": {"covered": {"rev-vdW-DF2": 2.1, "r²SCAN+rVV10": 2.22, "optB88-vdW": 2.11, "RPBE": 2.0, "range": "0.22 eV, 10% of their mean size (0.12 eV without RPBE)"}}, "reaction_energy_eV": {"covered": {"rev-vdW-DF2": -2.05, "r²SCAN+rVV10": -2.15, "optB88-vdW": -2.04, "RPBE": -1.93, "range": "0.22 eV, 11% of their mean size (0.11 eV without RPBE)", "signs": "agree"}}, "entrance": "PET-MAD pressed the molecule through the layer onto the slab and lifted it off in several ways, and DFT relaxed only the highest point of the lowest one or two, with the height of its centre held and springs that keep its bonds from stretching far, which can raise it. A point whose layer then moved by over 0.8 Å is passed over, so the easiest way in may be lower. It lay 5.5 Å from the slab, and at -0.57 eV against the free molecule in rev-vdW-DF2. So no clear barrier over the gas was seen, but the potential may hide one further in.", "rates": {"about": "By transition-state theory, at kT/h over the highest in free energy of the top and the two sides, with no tunnelling, diffusion or count of equivalent paths. Where two fragments meet, a constant is per site, and is to be multiplied by both coverages. The adsorbate's atoms vibrate harmonically on a rigid slab, with imaginary modes and those under 50 cm⁻¹ raised to that, which understates the entropy of what is loosely bound. They leave out the layer's own vibrations and the entropy of its arrangements.", "°C": [200, 300, 400], "forward": {"rev-vdW-DF2_zero_point_change_to_the_top_eV": 0.0, "rev-vdW-DF2_prefactor_over_the_top_at_300_°C_per_s": "2.9e+12", "log10_rate_constant_per_s": {"rev-vdW-DF2": [11.9, 12.0, 12.1], "r²SCAN+rVV10": [11.8, 11.9, 12.0], "optB88-vdW": [11.8, 11.9, 12.0], "RPBE": [11.8, 11.9, 12.0], "range": [0.1, 0.1, 0.1], "range_without_RPBE": [0.1, 0.1, 0.1]}}, "backward": {"rev-vdW-DF2_zero_point_change_to_the_top_eV": -0.02, "rev-vdW-DF2_prefactor_over_the_top_at_300_°C_per_s": "1.3e+13", "log10_rate_constant_per_s": {"rev-vdW-DF2": [-9.0, -5.1, -2.4], "r²SCAN+rVV10": [-10.3, -6.2, -3.3], "optB88-vdW": [-9.1, -5.2, -2.4], "RPBE": [-8.0, -4.3, -1.7], "range": [2.3, 1.9, 1.6], "range_without_RPBE": [1.3, 1.1, 0.9]}}, "from_the_gas": {"about": "Of an ideal gas that is trapped at every collision, and then either leaves or takes this step, on 15 sites a nm². It assumes a free way to where the path begins, which may be a ready hole in the layer, so the real chance may be orders of magnitude lower.", "collisions_per_site_and_s_at_10_Pa": [12000.0, 11000.0, 9800.0], "log10_chance_per_collision_if_the_way_in_is_free": {"rev-vdW-DF2": [0.0, 0.0, 0.0], "r²SCAN+rVV10": [0.0, 0.0, 0.0], "optB88-vdW": [0.0, 0.0, 0.0], "RPBE": [0.0, 0.0, 0.0], "range": [0.0, 0.0, 0.0], "range_without_RPBE": [0.0, 0.0, 0.0]}}}, "in_rev-vdW-DF2": {"apart": {"O3*": "O to 1 Ir (×2)", "O*": "O to 3 Ir", "O2*": "O to 1 Ir (×2)"}, "along_the_path": {"top": {"eV_against_the_top_on_the_structures_mesh": 0.0, "parting_O1–O2_Å": 1.59, "bonded": "O to 1 Ir (×3)"}, "after": {"eV_against_the_top_on_the_structures_mesh": -1.88, "parting_O1–O2_Å": 3.8, "bonded": "O to 3 Ir; O to 1 Ir (×2)"}}, "at_the_top": {"bonds_to_the_slab_Å": {"O1–Ir(s)": [1.93], "O2–Ir(s)": [2.35], "O3–Ir(s)": [2.04]}, "own_bonds_Å": {"O1–O2": 1.59, "O2–O3": 1.39}, "bader_charge_e": -0.97, "bader_charges_e": {"O1": -0.48, "O2": -0.11, "O3": -0.39}, "work_function_eV": {"the_layer_alone": 4.25, "with_it": 4.46}, "wavenumbers_cm-1": "350i 99 156 219 326 436 528 555 741", "to_the_nearest_spectators_Å": ["O1–H(l) 2.34", "O3–H(l) 2.38"], "structure_Å": "O1 0.00 0.00 1.73; O2 -1.46 0.62 1.90; O3 -1.30 2.00 1.79; Ir(s) 0.42 0.00 -0.15; Ir(s) -2.34 0.03 -0.20; Ir(s) -1.02 2.42 -0.19; H(l) 0.26 -2.26 2.28; H(l) 0.44 3.49 2.43"}}, "notes": ["On the clean face's lowest proposed path DFT found no saddle, as it only falls towards the products, so there is no top to compare.", "Some of the clean face's values are from a cell of another width."], "doubts": ["Some of these results are doubtful; see the notes after them."], "notes_on_the_results": {"doubts": ["In rev-vdW-DF2 3 of 4 starts of O3* didn't stay as they were. The lowest of those became O2* + O*, 1.90 eV below the given state, which may be short-lived.", "On PET-MAD 25 of 56 starts of O3* broke up, so it may split where it reaches the slab, as most of those starts put it in a ready hole in the layer. Its state is only the lowest that stayed whole."]}, "run_times": ["a search for a fragment's layers with the learned potential PET-MAD (262 atoms): 4,219 s on 16 vCPUs (AMD EPYC).", "anneals by molecular dynamics, and relaxations with a learned potential, and not DFT (182 atoms): 118 s on one shared H100.", "relaxations with a learned potential, and not DFT (182 atoms): 2 s on one shared H100.", "rev-vdW-DF2 relaxation of a slab in our DFT code, 4 runs (182 atoms): 279 to 618 s each on 16 vCPUs (AMD EPYC).", "a run of our DFT code that needed more memory, 3 runs (182 to 185 atoms): 298 to 499 s each on 16 vCPUs (AMD EPYC, Intel Xeon).", "rev-vdW-DF2 single point on a slab in our DFT code, with a search for lower electronic states, 3 runs (182 to 185 atoms): 706 to 1,460 s each on 32 vCPUs (AMD EPYC, Intel Xeon).", "a search for a fragment's poses with the learned potential PET-MAD (153 atoms): 1,527 s on 16 vCPUs (Intel Xeon).", "a search for a step's saddles with the learned potential PET-MAD, 2 runs (153 to 185 atoms): 3,307 to 3,522 s each on 16 vCPUs (Intel Xeon).", "a search for a fragment's poses among spectators with the learned potential PET-MAD (185 atoms): 1,935 s on 16 vCPUs (Intel Xeon).", "rev-vdW-DF2 search for a saddle and its ends in our DFT code, with the learned potential PET-MAD choosing the steps (185 atoms): 7,715 s on 16 vCPUs (Intel Xeon).", "r²SCAN+rVV10 single point on a slab in our DFT code, with a search for lower electronic states, 2 runs (182 to 185 atoms): 841 to 2,169 s each on 16 vCPUs (Intel Xeon).", "optB88-vdW single point on a slab in our DFT code, with a search for lower electronic states, 2 runs (182 to 185 atoms): 249 to 641 s each on 16 vCPUs (AMD EPYC, Intel Xeon).", "RPBE single point on a slab in our DFT code, with a search for lower electronic states, 2 runs (182 to 185 atoms): 161 to 694 s each on 16 vCPUs (AMD EPYC, Intel Xeon).", "rev-vdW-DF2 single point on a slab in our DFT code, with a search for lower electronic states (182 atoms): 252 s on 16 vCPUs (Intel Xeon).", "rev-vdW-DF2 force constants of an adsorbate by finite differences in our DFT code (185 atoms): 1,072 s on 16 vCPUs (AMD EPYC)."]}